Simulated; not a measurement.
{"formula": "SnSeS", "space_group": "P6_3mc", "property": "Bader charges", "method": {"name": "r²SCAN+rVV10, with Bader's analysis of the density", "program": "our DFT code", "known_error": "In our tests on over 100 crystals, our DFT code's and VASP's mean charges of an element differed by 0.01 e in the median, and by about 0.3 e at most, in perchlorates, where our DFT code's match a calculation with all the electrons."}, "notes": ["A Bader charge is not an oxidation state: in a salt it's usually smaller, and in an alloy it also counts how the atoms share the space.", "Our own script averages the atoms' charges, and gives any maximum of the density on a bond between two like atoms of a non-metal or metalloid to those atoms.", "The values leave out spin–orbit coupling.", "The remaining notes are on the crystal's structure and ground state.", "With spin–orbit coupling a gap in r²SCAN+rVV10 is usually too narrow, so it needn't be nearer the real one than the gap without."], "caution": "The crystal's structure or ground state is in some doubt; see the notes after the results.", "structure": {"cell": {"a": 3.743, "c": 12.249}, "sites": [["Sn", "2b", "1/3", "2/3", 0], ["Se", "2b", "1/3", "2/3", 0.3701], ["S", "2a", 0, 0, 0.1184]], "relaxed_in": "r²SCAN+rVV10", "starting_structure": "a calculated one from the Open Quantum Materials Database"}, "values": {"mean_charges_e": {"Sn": 1.53, "Se": -0.68, "S": -0.85}, "mean_basin_volumes_Å3": {"Sn": 15.5, "Se": 30.4, "S": 28.4}}, "ground_state": {"method": "r²SCAN+rVV10", "program": "our DFT code", "energy_above_hull_meV_per_atom": 15, "magnetic_order": "none"}, "notes_on_the_results": {"notes": ["The remaining notes are on the crystal's structure and ground state.", "Another structure of this formula, one from OQMD in space group Pmn2_1, lies 10 meV per atom below the crystal.", "At its size, the gap in r²SCAN+rVV10 is typically 20 to 40% too narrow, by our tests, and can be under half the real one."]}, "run_times": {"this_property": ["Our DFT code, r²SCAN+rVV10 single point with Bader charges (6 atoms, 300 k-points): 13 s on 4 vCPUs (AMD EPYC)."]}}